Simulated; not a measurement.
{"material": "amorphous B₀.₇Hf₀.₃O₁.₆₅ on GaN", "family": "amorphous insulators on GaN and silicon carbide", "design": {"channel": "GaN", "host": "B", "guest": "Hf", "share": 0.3, "nitrogen": 0}, "what": "one periodic stack of amorphous B₀.₇Hf₀.₃O₁.₆₅ and GaN(0001), with two interfaces", "formula": "Ga120Hf14B32H18N120O85", "method": "Quenched from the melt with the learned potential PET-MAD, and partly relaxed in r²SCAN with the channel's inner planes held. The barriers use this stack's line-up, HSE06 edges for the channel, and dielectric-dependent PBE0 edges for the vibrating glass. The channel is two mirrored halves, whose backs are capped with hydrogen and face each other across a gap.", "check_against_measurements": {"summary": "Barriers for holes were compared with 18 photoemission values from three groups, mostly of simple oxides on GaN. A change of insulator within one group's values was 0.63 eV off, against 1.03 eV for predicting no change, but among the metal oxides alone it was hardly better than predicting no change. Barriers for electrons failed the same check (1.6 eV off, no better than no change), and oxynitrides, the interface's own dipole and the other properties are unchecked.", "properties": {"barrier for holes": {"bar": "missed, with an error in a change of 0.63 eV, where 0.5 was allowed and predicting no change gives 1.03", "least_change_taken_as_resolved": "0.65 eV"}}, "failed": {"barrier for electrons": "an error in a change of 1.63 eV, against a bar of 0.50 and 1.60 for predicting no change"}}, "caveats": ["The hybrid's gaps of these glasses can miss those of real films by about 2 eV either way. Silica's is 9.9 eV against a measured 8.9 (Afanas'ev and Stesmans, 2000), and MgO's barriers on GaN are 2.3 eV for holes and 0.1 for electrons, against a measured 1.2 and 2.8 (Supardan and colleagues, 2019)."], "caution": "Some of these results are doubtful; see the notes after them.", "quench_ps": 13.8, "barriers_ev": {"electrons": 3.025, "holes": 2.211}, "r2scan_gap_at_one_k_point_ev": 2.317, "largest_force_left_ev_angstrom": 0.137, "structure_from_learned_potential": {"lattice_angstrom": [[9.567, 5.524, 0.0], [-9.567, 5.524, 0.0], [0.0, 0.0, 47.379]], "sites_fractional": [["Ga", 0.9967, 0.4982, 0.5906], ["Ga", 0.1614, 0.83, 0.594], ["Ga", 0.9943, 0.9968, 0.5932], ["Ga", 0.155, 0.3298, 0.5934], ["Ga", 0.3405, 0.6698, 0.5918], ["Ga", 0.3267, 0.159, 0.5943], ["Ga", 0.4959, 0.4977, 0.5879], ["Ga", 0.665, 0.834, 0.5925], ["Ga", 0.501, 0.0001, 0.5919], ["Ga", 0.669, 0.3356, 0.5909], ["Ga", 0.8312, 0.6647, 0.5921], ["Ga", 0.8291, 0.1663, 0.588], ["N", 0.1695, 0.6671, 0.5803], ["N", 0.3294, 0.995, 0.5798], ["N", 0.1635, 0.1672, 0.5806], ["N", 0.3255, 0.4926, 0.5794], ["N", 0.5014, 0.8359, 0.5774], ["N", 0.4946, 0.3288, 0.5798], ["N", 0.6621, 0.6643, 0.5785], ["N", 0.8298, 0.9979, 0.5781], ["N", 0.6622, 0.1679, 0.5768], ["N", 0.8317, 0.5008, 0.5774], ["N", 0.9994, 0.8324, 0.5785], ["N", 0.999, 0.3327, 0.5766], ["Ga", 0.1674, 0.6677, 0.5381], ["Ga", 0.3326, 0.9987, 0.5382], ["Ga", 0.1661, 0.1667, 0.5385], ["Ga", 0.3309, 0.4987, 0.5372], ["Ga", 0.5008, 0.8343, 0.5371], ["Ga", 0.499, 0.3314, 0.5374], ["Ga", 0.6673, 0.6675, 0.5371], ["Ga", 0.8331, 0.999, 0.5372], ["Ga", 0.6655, 0.1664, 0.5365], ["Ga", 0.8332, 0.5003, 0.5369], ["Ga", 0.0006, 0.8335, 0.5377], ["Ga", 0.0007, 0.3336, 0.5364], ["N", 0.0, 0.5, 0.5239], ["N", 0.1667, 0.8333, 0.5239], ["N", 0.0, 0.0, 0.5239], ["N", 0.1667, 0.3333, 0.5239], ["N", 0.3333, 0.6667, 0.5239], ["N", 0.3333, 0.1667, 0.5239], ["N", 0.5, 0.5, 0.5239], ["N", 0.6667, 0.8333, 0.5239], ["N", 0.5, 0.0, 0.5239], ["N", 0.6667, 0.3333, 0.5239], ["N", 0.8333, 0.6667, 0.5239], ["N", 0.8333, 0.1667, 0.5239], ["Ga", 0.0, 0.5, 0.4826], ["Ga", 0.1667, 0.8333, 0.4826], ["Ga", 0.0, 0.0, 0.4826], ["Ga", 0.1667, 0.3333, 0.4826], ["Ga", 0.3333, 0.6667, 0.4826], ["Ga", 0.3333, 0.1667, 0.4826], ["Ga", 0.5, 0.5, 0.4826], ["Ga", 0.6667, 0.8333, 0.4826], ["Ga", 0.5, 0.0, 0.4826], ["Ga", 0.6667, 0.3333, 0.4826], ["Ga", 0.8333, 0.6667, 0.4826], ["Ga", 0.8333, 0.1667, 0.4826], ["N", 0.1667, 0.6667, 0.469], ["N", 0.3333, 1.0, 0.469], ["N", 0.1667, 0.1667, 0.469], ["N", 0.3333, 0.5, 0.469], ["N", 0.5, 0.8333, 0.469], ["N", 0.5, 0.3333, 0.469], ["N", 0.6667, 0.6667, 0.469], ["N", 0.8333, 1.0, 0.469], ["N", 0.6667, 0.1667, 0.469], ["N", 0.8333, 0.5, 0.469], ["N", 0.0, 0.8333, 0.469], ["N", 1.0, 0.3333, 0.469], ["Ga", 0.1667, 0.6667, 0.4277], ["Ga", 0.3333, 1.0, 0.4277], ["Ga", 0.1667, 0.1667, 0.4277], ["Ga", 0.3333, 0.5, 0.4277], ["Ga", 0.5, 0.8333, 0.4277], ["Ga", 0.5, 0.3333, 0.4277], ["Ga", 0.6667, 0.6667, 0.4277], ["Ga", 0.8333, 1.0, 0.4277], ["Ga", 0.6667, 0.1667, 0.4277], ["Ga", 0.8333, 0.5, 0.4277], ["Ga", 0.0, 0.8333, 0.4277], ["Ga", 1.0, 0.3333, 0.4277], ["N", 0.0, 0.5, 0.4142], ["N", 0.1667, 0.8333, 0.4142], ["N", 0.0, 0.0, 0.4142], ["N", 0.1667, 0.3333, 0.4142], ["N", 0.3333, 0.6667, 0.4142], ["N", 0.3333, 0.1667, 0.4142], ["N", 0.5, 0.5, 0.4142], ["N", 0.6667, 0.8333, 0.4142], ["N", 0.5, 0.0, 0.4142], ["N", 0.6667, 0.3333, 0.4142], ["N", 0.8333, 0.6667, 0.4142], ["N", 0.8333, 0.1667, 0.4142], ["Ga", 0.0, 0.5, 0.3729], ["Ga", 0.1667, 0.8333, 0.3729], ["Ga", 0.0, 0.0, 0.3729], ["Ga", 0.1667, 0.3333, 0.3729], ["Ga", 0.3333, 0.6667, 0.3729], ["Ga", 0.3333, 0.1667, 0.3729], ["Ga", 0.5, 0.5, 0.3729], ["Ga", 0.6667, 0.8333, 0.3729], ["Ga", 0.5, 0.0, 0.3729], ["Ga", 0.6667, 0.3333, 0.3729], ["Ga", 0.8333, 0.6667, 0.3729], ["Ga", 0.8333, 0.1667, 0.3729], ["N", 0.1667, 0.6667, 0.3594], ["N", 0.3333, 1.0, 0.3594], ["N", 0.1667, 0.1667, 0.3594], ["N", 0.3333, 0.5, 0.3594], ["N", 0.5, 0.8333, 0.3594], ["N", 0.5, 0.3333, 0.3594], ["N", 0.6667, 0.6667, 0.3594], ["N", 0.8333, 1.0, 0.3594], ["N", 0.6667, 0.1667, 0.3594], ["N", 0.8333, 0.5, 0.3594], ["N", 0.0, 0.8333, 0.3594], ["N", 1.0, 0.3333, 0.3594], ["H", 0.3333, 1.0, 0.3379], ["H", 0.1667, 0.1667, 0.3379], ["H", 0.3333, 0.5, 0.3379], ["H", 0.5, 0.8333, 0.3379], ["H", 0.6667, 0.6667, 0.3379], ["H", 0.6667, 0.1667, 0.3379], ["H", 0.8333, 0.5, 0.3379], ["H", 0.0, 0.8333, 0.3379], ["H", 1.0, 0.3333, 0.3379], ["Ga", 0.9856, 0.4887, 0.9991], ["Ga", 0.1612, 0.8305, 0.0019], ["Ga", 0.9944, 0.0005, 0.0002], ["Ga", 0.1552, 0.3308, 0.9981], ["Ga", 0.3248, 0.6657, 0.9971], ["Ga", 0.3225, 0.1563, 0.0002], ["Ga", 0.4994, 0.4992, 0.9993], ["Ga", 0.6644, 0.8357, 0.0001], ["Ga", 0.4982, 0.0009, 0.9973], ["Ga", 0.6629, 0.332, 0.0061], ["Ga", 0.8304, 0.6669, 0.9991], ["Ga", 0.8295, 0.1652, 0.0045], ["N", 0.1541, 0.658, 0.0127], ["N", 0.332, 0.9959, 0.0143], ["N", 0.1621, 0.1695, 0.0129], ["N", 0.3279, 0.4975, 0.0106], ["N", 0.4933, 0.8317, 0.012], ["N", 0.4913, 0.3262, 0.0132], ["N", 0.6644, 0.668, 0.0131], ["N", 0.829, 0.9983, 0.0163], ["N", 0.6616, 0.1648, 0.0144], ["N", 0.8271, 0.4995, 0.0146], ["N", 0.996, 0.8347, 0.0136], ["N", 0.9978, 0.3321, 0.0152], ["Ga", 0.1653, 0.6651, 0.0541], ["Ga", 0.3341, 0.9997, 0.0548], ["Ga", 0.1655, 0.1674, 0.0543], ["Ga", 0.3321, 0.4998, 0.0534], ["Ga", 0.499, 0.8333, 0.0536], ["Ga", 0.4974, 0.3323, 0.0551], ["Ga", 0.6671, 0.6677, 0.0543], ["Ga", 0.833, 0.9989, 0.056], ["Ga", 0.6653, 0.1648, 0.0558], ["Ga", 0.8344, 0.5014, 0.0555], ["Ga", 0.9994, 0.8339, 0.0547], ["Ga", 0.0011, 0.334, 0.0555], ["N", 0.0, 0.5, 0.0683], ["N", 0.1667, 0.8333, 0.0683], ["N", 0.0, 0.0, 0.0683], ["N", 0.1667, 0.3333, 0.0683], ["N", 0.3333, 0.6667, 0.0683], ["N", 0.3333, 0.1667, 0.0683], ["N", 0.5, 0.5, 0.0683], ["N", 0.6667, 0.8333, 0.0683], ["N", 0.5, 0.0, 0.0683], ["N", 0.6667, 0.3333, 0.0683], ["N", 0.8333, 0.6667, 0.0683], ["N", 0.8333, 0.1667, 0.0683], ["Ga", 0.0, 0.5, 0.1096], ["Ga", 0.1667, 0.8333, 0.1096], ["Ga", 0.0, 0.0, 0.1096], ["Ga", 0.1667, 0.3333, 0.1096], ["Ga", 0.3333, 0.6667, 0.1096], ["Ga", 0.3333, 0.1667, 0.1096], ["Ga", 0.5, 0.5, 0.1096], ["Ga", 0.6667, 0.8333, 0.1096], ["Ga", 0.5, 0.0, 0.1096], ["Ga", 0.6667, 0.3333, 0.1096], ["Ga", 0.8333, 0.6667, 0.1096], ["Ga", 0.8333, 0.1667, 0.1096], ["N", 0.1667, 0.6667, 0.1231], ["N", 0.3333, 1.0, 0.1231], ["N", 0.1667, 0.1667, 0.1231], ["N", 0.3333, 0.5, 0.1231], ["N", 0.5, 0.8333, 0.1231], ["N", 0.5, 0.3333, 0.1231], ["N", 0.6667, 0.6667, 0.1231], ["N", 0.8333, 1.0, 0.1231], ["N", 0.6667, 0.1667, 0.1231], ["N", 0.8333, 0.5, 0.1231], ["N", 0.0, 0.8333, 0.1231], ["N", 1.0, 0.3333, 0.1231], ["Ga", 0.1667, 0.6667, 0.1645], ["Ga", 0.3333, 1.0, 0.1645], ["Ga", 0.1667, 0.1667, 0.1645], ["Ga", 0.3333, 0.5, 0.1645], ["Ga", 0.5, 0.8333, 0.1645], ["Ga", 0.5, 0.3333, 0.1645], ["Ga", 0.6667, 0.6667, 0.1645], ["Ga", 0.8333, 1.0, 0.1645], ["Ga", 0.6667, 0.1667, 0.1645], ["Ga", 0.8333, 0.5, 0.1645], ["Ga", 0.0, 0.8333, 0.1645], ["Ga", 1.0, 0.3333, 0.1645], ["N", 0.0, 0.5, 0.178], ["N", 0.1667, 0.8333, 0.178], ["N", 0.0, 0.0, 0.178], ["N", 0.1667, 0.3333, 0.178], ["N", 0.3333, 0.6667, 0.178], ["N", 0.3333, 0.1667, 0.178], ["N", 0.5, 0.5, 0.178], ["N", 0.6667, 0.8333, 0.178], ["N", 0.5, 0.0, 0.178], ["N", 0.6667, 0.3333, 0.178], ["N", 0.8333, 0.6667, 0.178], ["N", 0.8333, 0.1667, 0.178], ["Ga", 0.0, 0.5, 0.2193], ["Ga", 0.1667, 0.8333, 0.2193], ["Ga", 0.0, 0.0, 0.2193], ["Ga", 0.1667, 0.3333, 0.2193], ["Ga", 0.3333, 0.6667, 0.2193], ["Ga", 0.3333, 0.1667, 0.2193], ["Ga", 0.5, 0.5, 0.2193], ["Ga", 0.6667, 0.8333, 0.2193], ["Ga", 0.5, 0.0, 0.2193], ["Ga", 0.6667, 0.3333, 0.2193], ["Ga", 0.8333, 0.6667, 0.2193], ["Ga", 0.8333, 0.1667, 0.2193], ["N", 0.1667, 0.6667, 0.2328], ["N", 0.3333, 1.0, 0.2328], ["N", 0.1667, 0.1667, 0.2328], ["N", 0.3333, 0.5, 0.2328], ["N", 0.5, 0.8333, 0.2328], ["N", 0.5, 0.3333, 0.2328], ["N", 0.6667, 0.6667, 0.2328], ["N", 0.8333, 1.0, 0.2328], ["N", 0.6667, 0.1667, 0.2328], ["N", 0.8333, 0.5, 0.2328], ["N", 0.0, 0.8333, 0.2328], ["N", 1.0, 0.3333, 0.2328], ["H", 0.3333, 1.0, 0.2543], ["H", 0.1667, 0.1667, 0.2543], ["H", 0.3333, 0.5, 0.2543], ["H", 0.5, 0.8333, 0.2543], ["H", 0.6667, 0.6667, 0.2543], ["H", 0.6667, 0.1667, 0.2543], ["H", 0.8333, 0.5, 0.2543], ["H", 0.0, 0.8333, 0.2543], ["H", 1.0, 0.3333, 0.2543], ["O", 0.6558, 0.8199, 0.6311], ["O", 0.0385, 0.1588, 0.7828], ["O", 0.3395, 0.7011, 0.7676], ["O", 0.4432, 0.5876, 0.9018], ["B", 0.3548, 0.4705, 0.8829], ["O", 0.1077, 0.0905, 0.7297], ["O", 0.2976, 0.6726, 0.9597], ["O", 0.6357, 0.1411, 0.7409], ["O", 0.2606, 0.0734, 0.7836], ["O", 0.2888, 0.3851, 0.7375], ["O", 0.7032, 0.8988, 0.9634], ["Hf", 0.8229, 0.4716, 0.7271], ["B", 0.526, 0.7424, 0.6412], ["O", 0.2785, 0.3415, 0.9341], ["B", 0.7877, 0.0258, 0.7043], ["O", 0.4786, 0.8944, 0.7373], ["B", 0.2422, 0.9898, 0.9505], ["Hf", 0.4007, 0.5659, 0.7561], ["O", 0.3157, 0.414, 0.7897], ["B", 0.9327, 0.2032, 0.9071], ["O", 0.5619, 0.572, 0.6951], ["B", 0.1379, 0.7404, 0.6567], ["O", 0.679, 0.7659, 0.9047], ["O", 0.8643, 0.9145, 0.873], ["B", 0.8317, 0.0135, 0.962], ["O", 0.3883, 0.9751, 0.6853], ["O", 0.227, 0.4507, 0.8766], ["O", 0.1302, 0.4132, 0.6826], ["O", 0.9041, 0.7894, 0.9077], ["O", 0.5733, 0.0885, 0.8336], ["O", 0.9776, 0.4666, 0.6279], ["O", 0.1221, 0.8112, 0.6343], ["O", 0.5378, 0.0111, 0.6296], ["O", 0.4079, 0.6668, 0.6266], ["O", 0.9098, 0.3983, 0.9654], ["O", 0.5161, 0.0497, 0.9602], ["O", 0.5975, 0.6545, 0.7681], ["B", 0.1416, 0.2875, 0.9345], ["Hf", 0.7714, 0.2278, 0.8514], ["Hf", 0.8771, 0.6149, 0.924], ["O", 0.62, 0.3439, 0.7393], ["B", 0.678, 0.7466, 0.7883], ["O", 0.9473, 0.406, 0.7123], ["O", 0.0959, 0.9784, 0.8207], ["B", 0.2941, 0.4492, 0.8163], ["O", 0.8938, 0.2788, 0.9231], ["O", 0.4108, 0.1305, 0.7461], ["O", 0.3471, 0.2773, 0.6846], ["O", 0.9162, 0.0414, 0.6986], ["B", 0.8518, 0.026, 0.8669], ["Hf", 0.4806, 0.4231, 0.9262], ["O", 0.2714, 0.1086, 0.9634], ["O", 0.1797, 0.8557, 0.963], ["O", 0.0989, 0.9976, 0.6843], ["O", 0.8346, 0.1471, 0.9649], ["Hf", 0.4974, 0.0665, 0.9197], ["B", 0.5016, 0.651, 0.6938], ["B", 0.3351, 0.0318, 0.7659], ["B", 0.5248, 0.6777, 0.8346], ["B", 0.5599, 0.6995, 0.8892], ["B", 0.4529, 0.0913, 0.8358], ["B", 0.9934, 0.3798, 0.6881], ["O", 0.3155, 0.4277, 0.6539], ["O", 0.5464, 0.493, 0.9632], ["O", 0.6833, 0.4971, 0.9066], ["B", 0.6139, 0.0101, 0.7366], ["O", 0.0924, 0.3327, 0.6343], ["O", 0.8498, 0.0633, 0.8394], ["O", 0.0453, 0.7258, 0.679], ["O", 0.4798, 0.2467, 0.9171], ["B", 0.3933, 0.3716, 0.6636], ["O", 0.3116, 0.1239, 0.6321], ["O", 0.7244, 0.9904, 0.7308], ["O", 0.4227, 0.8695, 0.9081], ["O", 0.8365, 0.2059, 0.6257], ["O", 0.5596, 0.7304, 0.8614], ["B", 0.7042, 0.6157, 0.6907], ["B", 0.8471, 0.3606, 0.7891], ["B", 0.5784, 0.3285, 0.6497], ["O", 0.3946, 0.5702, 0.829], ["O", 0.9553, 0.0151, 0.9629], ["B", 0.3749, 0.8293, 0.7588], ["O", 0.9893, 0.344, 0.8601], ["Hf", 0.3618, 0.7924, 0.693], ["O", 0.8646, 0.6483, 0.9629], ["O", 0.8642, 0.4465, 0.7699], ["O", 0.7418, 0.5174, 0.694], ["O", 0.5062, 0.7373, 0.6716], ["B", 0.5562, 0.2075, 0.7419], ["O", 0.7099, 0.0435, 0.684], ["O", 0.7438, 0.3879, 0.8523], ["O", 0.6294, 0.7439, 0.8155], ["O", 0.4188, 0.3951, 0.8785], ["O", 0.0618, 0.6378, 0.9152], ["O", 0.8119, 0.8521, 0.7842], ["Hf", 0.2075, 0.2193, 0.7606], ["O", 0.4215, 0.6547, 0.7152], ["Hf", 0.3103, 0.0928, 0.6717], ["O", 0.2786, 0.9756, 0.9235], ["B", 0.1791, 0.3908, 0.6577], ["O", 0.7897, 0.752, 0.6847], ["B", 0.0684, 0.7122, 0.7088], ["O", 0.6682, 0.3266, 0.63], ["O", 0.2363, 0.7061, 0.6602], ["B", 0.2239, 0.0087, 0.8122], ["Hf", 0.6726, 0.1477, 0.6546], ["O", 0.0555, 0.2061, 0.9126], ["O", 0.8263, 0.6656, 0.6297], ["O", 0.6366, 0.1815, 0.8877], ["O", 0.8379, 0.1107, 0.8867], ["B", 0.8168, 0.824, 0.896], ["B", 0.1236, 0.387, 0.8558], ["O", 0.1691, 0.3696, 0.8292], ["Hf", 0.9403, 0.0071, 0.8084], ["O", 0.8991, 0.3162, 0.6667], ["B", 0.9296, 0.2951, 0.9524], ["O", 0.964, 0.6746, 0.7272], ["O", 0.0819, 0.3192, 0.9579], ["Hf", 0.5782, 0.3261, 0.8768], ["O", 0.3175, 0.9037, 0.7698], ["O", 0.5499, 0.2303, 0.6704], ["O", 0.4413, 0.1942, 0.8492], ["O", 0.8287, 0.2722, 0.8075], ["O", 0.3225, 0.9877, 0.8239], ["O", 0.5117, 0.405, 0.6468], ["B", 0.9495, 0.3368, 0.6375], ["O", 0.1957, 0.7341, 0.7164], ["B", 0.0396, 0.043, 0.7049], ["Hf", 0.934, 0.8208, 0.6546], ["Hf", 0.2484, 0.7635, 0.9304], ["O", 0.9725, 0.9776, 0.6306]]}, "structure_after_r2scan": {"lattice_angstrom": [[9.567, 5.524, 0.0], [-9.567, 5.524, 0.0], [0.0, 0.0, 47.379]], "sites_fractional": [["Ga", 0.0007, 0.4982, 0.5917], ["Ga", 0.1707, 0.8322, 0.5927], ["Ga", 0.0012, 0.9974, 0.5933], ["Ga", 0.1569, 0.3278, 0.5919], ["Ga", 0.348, 0.6653, 0.5915], ["Ga", 0.3349, 0.1649, 0.5947], ["Ga", 0.4987, 0.5098, 0.5928], ["Ga", 0.674, 0.8369, 0.5913], ["Ga", 0.506, 0.0031, 0.5917], ["Ga", 0.6714, 0.3383, 0.5903], ["Ga", 0.8381, 0.6672, 0.5925], ["Ga", 0.8313, 0.1676, 0.5884], ["N", 0.1756, 0.6664, 0.5806], ["N", 0.3361, 0.0001, 0.5796], ["N", 0.1691, 0.1668, 0.5804], ["N", 0.3254, 0.4902, 0.5781], ["N", 0.5051, 0.8362, 0.5782], ["N", 0.4992, 0.3379, 0.5808], ["N", 0.6702, 0.6666, 0.5786], ["N", 0.838, 0.0025, 0.5782], ["N", 0.6657, 0.1701, 0.5767], ["N", 0.8378, 0.5028, 0.5777], ["N", 0.0062, 0.8335, 0.5783], ["N", 0.9998, 0.3327, 0.5765], ["Ga", 0.168, 0.6668, 0.5381], ["Ga", 0.3335, 0.0001, 0.538], ["Ga", 0.1671, 0.1666, 0.5384], ["Ga", 0.3318, 0.4981, 0.5371], ["Ga", 0.5008, 0.8342, 0.5372], ["Ga", 0.4991, 0.3338, 0.5384], ["Ga", 0.6675, 0.6663, 0.5375], ["Ga", 0.8344, 1.0, 0.5372], ["Ga", 0.6661, 0.167, 0.5364], ["Ga", 0.8342, 0.5009, 0.5371], ["Ga", 0.0007, 0.8333, 0.5377], ["Ga", 0.0006, 0.3338, 0.5364], ["N", 0.0, 0.5, 0.5239], ["N", 0.1667, 0.8333, 0.5239], ["N", 0.0, 0.0, 0.5239], ["N", 0.1667, 0.3333, 0.5239], ["N", 0.3333, 0.6667, 0.5239], ["N", 0.3333, 0.1667, 0.5239], ["N", 0.5, 0.5, 0.5239], ["N", 0.6667, 0.8333, 0.5239], ["N", 0.5, 0.0, 0.5239], ["N", 0.6667, 0.3333, 0.5239], ["N", 0.8333, 0.6667, 0.5239], ["N", 0.8333, 0.1667, 0.5239], ["Ga", 0.0, 0.5, 0.4826], ["Ga", 0.1667, 0.8333, 0.4826], ["Ga", 0.0, 0.0, 0.4826], ["Ga", 0.1667, 0.3333, 0.4826], ["Ga", 0.3333, 0.6667, 0.4826], ["Ga", 0.3333, 0.1667, 0.4826], ["Ga", 0.5, 0.5, 0.4826], ["Ga", 0.6667, 0.8333, 0.4826], ["Ga", 0.5, 0.0, 0.4826], ["Ga", 0.6667, 0.3333, 0.4826], ["Ga", 0.8333, 0.6667, 0.4826], ["Ga", 0.8333, 0.1667, 0.4826], ["N", 0.1667, 0.6667, 0.469], ["N", 0.3333, 1.0, 0.469], ["N", 0.1667, 0.1667, 0.469], ["N", 0.3333, 0.5, 0.469], ["N", 0.5, 0.8333, 0.469], ["N", 0.5, 0.3333, 0.469], ["N", 0.6667, 0.6667, 0.469], ["N", 0.8333, 1.0, 0.469], ["N", 0.6667, 0.1667, 0.469], ["N", 0.8333, 0.5, 0.469], ["N", 0.0, 0.8333, 0.469], ["N", 1.0, 0.3333, 0.469], ["Ga", 0.1667, 0.6667, 0.4277], ["Ga", 0.3333, 1.0, 0.4277], ["Ga", 0.1667, 0.1667, 0.4277], ["Ga", 0.3333, 0.5, 0.4277], ["Ga", 0.5, 0.8333, 0.4277], ["Ga", 0.5, 0.3333, 0.4277], ["Ga", 0.6667, 0.6667, 0.4277], ["Ga", 0.8333, 1.0, 0.4277], ["Ga", 0.6667, 0.1667, 0.4277], ["Ga", 0.8333, 0.5, 0.4277], ["Ga", 0.0, 0.8333, 0.4277], ["Ga", 1.0, 0.3333, 0.4277], ["N", 0.0, 0.5, 0.4142], ["N", 0.1667, 0.8333, 0.4142], ["N", 0.0, 0.0, 0.4142], ["N", 0.1667, 0.3333, 0.4142], ["N", 0.3333, 0.6667, 0.4142], ["N", 0.3333, 0.1667, 0.4142], ["N", 0.5, 0.5, 0.4142], ["N", 0.6667, 0.8333, 0.4142], ["N", 0.5, 0.0, 0.4142], ["N", 0.6667, 0.3333, 0.4142], ["N", 0.8333, 0.6667, 0.4142], ["N", 0.8333, 0.1667, 0.4142], ["Ga", 0.0, 0.5, 0.3729], ["Ga", 0.1667, 0.8333, 0.3729], ["Ga", 0.0, 0.0, 0.3729], ["Ga", 0.1667, 0.3333, 0.3729], ["Ga", 0.3333, 0.6667, 0.3729], ["Ga", 0.3333, 0.1667, 0.3729], ["Ga", 0.5, 0.5, 0.3729], ["Ga", 0.6667, 0.8333, 0.3729], ["Ga", 0.5, 0.0, 0.3729], ["Ga", 0.6667, 0.3333, 0.3729], ["Ga", 0.8333, 0.6667, 0.3729], ["Ga", 0.8333, 0.1667, 0.3729], ["N", 0.1667, 0.6667, 0.3594], ["N", 0.3333, 1.0, 0.3594], ["N", 0.1667, 0.1667, 0.3594], ["N", 0.3333, 0.5, 0.3594], ["N", 0.5, 0.8333, 0.3594], ["N", 0.5, 0.3333, 0.3594], ["N", 0.6667, 0.6667, 0.3594], ["N", 0.8333, 1.0, 0.3594], ["N", 0.6667, 0.1667, 0.3594], ["N", 0.8333, 0.5, 0.3594], ["N", 0.0, 0.8333, 0.3594], ["N", 1.0, 0.3333, 0.3594], ["H", 0.3333, 1.0, 0.3379], ["H", 0.1667, 0.1667, 0.3379], ["H", 0.3333, 0.5, 0.3379], ["H", 0.5, 0.8333, 0.3379], ["H", 0.6667, 0.6667, 0.3379], ["H", 0.6667, 0.1667, 0.3379], ["H", 0.8333, 0.5, 0.3379], ["H", 0.0, 0.8333, 0.3379], ["H", 1.0, 0.3333, 0.3379], ["Ga", 0.9891, 0.4915, 0.999], ["Ga", 0.1644, 0.8323, 0.001], ["Ga", 0.997, 0.0018, 0.0001], ["Ga", 0.1604, 0.3339, 0.9987], ["Ga", 0.3299, 0.668, 0.9977], ["Ga", 0.3254, 0.1575, 0.0003], ["Ga", 0.5051, 0.4994, 0.9997], ["Ga", 0.6677, 0.8393, 1.0], ["Ga", 0.5017, 0.0032, 0.9977], ["Ga", 0.6631, 0.3345, 0.0051], ["Ga", 0.8342, 0.6681, 0.9987], ["Ga", 0.8328, 0.1683, 0.004], ["N", 0.1581, 0.6606, 0.0124], ["N", 0.3345, 0.9971, 0.0142], ["N", 0.1646, 0.1701, 0.0128], ["N", 0.3338, 0.4996, 0.0108], ["N", 0.4975, 0.8345, 0.0124], ["N", 0.492, 0.3257, 0.0141], ["N", 0.6689, 0.6714, 0.0128], ["N", 0.8326, 0.0017, 0.0161], ["N", 0.6653, 0.1683, 0.0141], ["N", 0.8291, 0.5002, 0.0143], ["N", 0.9999, 0.837, 0.0134], ["N", 0.0011, 0.3344, 0.0151], ["Ga", 0.1655, 0.6656, 0.0539], ["Ga", 0.3342, 0.9996, 0.0547], ["Ga", 0.1658, 0.1674, 0.0542], ["Ga", 0.333, 0.5, 0.0535], ["Ga", 0.4996, 0.8338, 0.0538], ["Ga", 0.4977, 0.332, 0.0554], ["Ga", 0.6679, 0.6683, 0.0541], ["Ga", 0.8334, 0.9994, 0.0559], ["Ga", 0.6656, 0.1655, 0.0555], ["Ga", 0.8343, 0.5013, 0.0553], ["Ga", 0.0, 0.8342, 0.0545], ["Ga", 0.0011, 0.3341, 0.0554], ["N", 0.0, 0.5, 0.0683], ["N", 0.1667, 0.8333, 0.0683], ["N", 0.0, 0.0, 0.0683], ["N", 0.1667, 0.3333, 0.0683], ["N", 0.3333, 0.6667, 0.0683], ["N", 0.3333, 0.1667, 0.0683], ["N", 0.5, 0.5, 0.0683], ["N", 0.6667, 0.8333, 0.0683], ["N", 0.5, 0.0, 0.0683], ["N", 0.6667, 0.3333, 0.0683], ["N", 0.8333, 0.6667, 0.0683], ["N", 0.8333, 0.1667, 0.0683], ["Ga", 0.0, 0.5, 0.1096], ["Ga", 0.1667, 0.8333, 0.1096], ["Ga", 0.0, 0.0, 0.1096], ["Ga", 0.1667, 0.3333, 0.1096], ["Ga", 0.3333, 0.6667, 0.1096], ["Ga", 0.3333, 0.1667, 0.1096], ["Ga", 0.5, 0.5, 0.1096], ["Ga", 0.6667, 0.8333, 0.1096], ["Ga", 0.5, 0.0, 0.1096], ["Ga", 0.6667, 0.3333, 0.1096], ["Ga", 0.8333, 0.6667, 0.1096], ["Ga", 0.8333, 0.1667, 0.1096], ["N", 0.1667, 0.6667, 0.1231], ["N", 0.3333, 1.0, 0.1231], ["N", 0.1667, 0.1667, 0.1231], ["N", 0.3333, 0.5, 0.1231], ["N", 0.5, 0.8333, 0.1231], ["N", 0.5, 0.3333, 0.1231], ["N", 0.6667, 0.6667, 0.1231], ["N", 0.8333, 1.0, 0.1231], ["N", 0.6667, 0.1667, 0.1231], ["N", 0.8333, 0.5, 0.1231], ["N", 0.0, 0.8333, 0.1231], ["N", 1.0, 0.3333, 0.1231], ["Ga", 0.1667, 0.6667, 0.1645], ["Ga", 0.3333, 1.0, 0.1645], ["Ga", 0.1667, 0.1667, 0.1645], ["Ga", 0.3333, 0.5, 0.1645], ["Ga", 0.5, 0.8333, 0.1645], ["Ga", 0.5, 0.3333, 0.1645], ["Ga", 0.6667, 0.6667, 0.1645], ["Ga", 0.8333, 1.0, 0.1645], ["Ga", 0.6667, 0.1667, 0.1645], ["Ga", 0.8333, 0.5, 0.1645], ["Ga", 0.0, 0.8333, 0.1645], ["Ga", 1.0, 0.3333, 0.1645], ["N", 0.0, 0.5, 0.178], ["N", 0.1667, 0.8333, 0.178], ["N", 0.0, 0.0, 0.178], ["N", 0.1667, 0.3333, 0.178], ["N", 0.3333, 0.6667, 0.178], ["N", 0.3333, 0.1667, 0.178], ["N", 0.5, 0.5, 0.178], ["N", 0.6667, 0.8333, 0.178], ["N", 0.5, 0.0, 0.178], ["N", 0.6667, 0.3333, 0.178], ["N", 0.8333, 0.6667, 0.178], ["N", 0.8333, 0.1667, 0.178], ["Ga", 0.0, 0.5, 0.2193], ["Ga", 0.1667, 0.8333, 0.2193], ["Ga", 0.0, 0.0, 0.2193], ["Ga", 0.1667, 0.3333, 0.2193], ["Ga", 0.3333, 0.6667, 0.2193], ["Ga", 0.3333, 0.1667, 0.2193], ["Ga", 0.5, 0.5, 0.2193], ["Ga", 0.6667, 0.8333, 0.2193], ["Ga", 0.5, 0.0, 0.2193], ["Ga", 0.6667, 0.3333, 0.2193], ["Ga", 0.8333, 0.6667, 0.2193], ["Ga", 0.8333, 0.1667, 0.2193], ["N", 0.1667, 0.6667, 0.2328], ["N", 0.3333, 1.0, 0.2328], ["N", 0.1667, 0.1667, 0.2328], ["N", 0.3333, 0.5, 0.2328], ["N", 0.5, 0.8333, 0.2328], ["N", 0.5, 0.3333, 0.2328], ["N", 0.6667, 0.6667, 0.2328], ["N", 0.8333, 1.0, 0.2328], ["N", 0.6667, 0.1667, 0.2328], ["N", 0.8333, 0.5, 0.2328], ["N", 0.0, 0.8333, 0.2328], ["N", 1.0, 0.3333, 0.2328], ["H", 0.3333, 1.0, 0.2543], ["H", 0.1667, 0.1667, 0.2543], ["H", 0.3333, 0.5, 0.2543], ["H", 0.5, 0.8333, 0.2543], ["H", 0.6667, 0.6667, 0.2543], ["H", 0.6667, 0.1667, 0.2543], ["H", 0.8333, 0.5, 0.2543], ["H", 0.0, 0.8333, 0.2543], ["H", 1.0, 0.3333, 0.2543], ["O", 0.6831, 0.8366, 0.6302], ["O", 0.0687, 0.2026, 0.7797], ["O", 0.3934, 0.7574, 0.7654], ["O", 0.4874, 0.6028, 0.9043], ["B", 0.3964, 0.4906, 0.8849], ["O", 0.1337, 0.1394, 0.7251], ["O", 0.3151, 0.6794, 0.9602], ["O", 0.701, 0.1882, 0.7461], ["O", 0.307, 0.1287, 0.7758], ["O", 0.3258, 0.4405, 0.7355], ["O", 0.7084, 0.9064, 0.9635], ["Hf", 0.9024, 0.5084, 0.7303], ["B", 0.5656, 0.7271, 0.639], ["O", 0.3054, 0.3626, 0.9373], ["B", 0.8139, 0.0374, 0.7009], ["O", 0.5407, 0.9468, 0.7352], ["B", 0.2625, 0.9978, 0.95], ["Hf", 0.446, 0.6146, 0.7564], ["O", 0.3491, 0.4493, 0.7879], ["B", 0.9657, 0.2218, 0.9068], ["O", 0.6182, 0.5836, 0.6975], ["B", 0.2057, 0.7713, 0.6549], ["O", 0.7198, 0.7921, 0.9061], ["O", 0.9058, 0.936, 0.8739], ["B", 0.8383, 0.0182, 0.9616], ["O", 0.4547, 0.0166, 0.6823], ["O", 0.2747, 0.4814, 0.8774], ["O", 0.151, 0.4064, 0.6795], ["O", 0.9378, 0.7992, 0.9073], ["O", 0.634, 0.1449, 0.829], ["O", 0.9882, 0.4637, 0.6291], ["O", 0.1591, 0.82, 0.633], ["O", 0.5491, 0.0219, 0.6292], ["O", 0.4653, 0.6349, 0.6206], ["O", 0.9238, 0.407, 0.9644], ["O", 0.5266, 0.051, 0.9604], ["O", 0.6365, 0.6928, 0.7711], ["B", 0.1677, 0.3057, 0.9359], ["Hf", 0.8173, 0.2557, 0.8532], ["Hf", 0.903, 0.624, 0.9246], ["O", 0.7021, 0.4004, 0.7464], ["B", 0.7233, 0.7802, 0.7913], ["O", 0.9907, 0.412, 0.7127], ["O", 0.1595, 0.0416, 0.8159], ["B", 0.336, 0.4802, 0.8156], ["O", 0.9184, 0.2908, 0.9225], ["O", 0.4832, 0.1894, 0.7426], ["O", 0.3725, 0.3014, 0.683], ["O", 0.939, 0.0524, 0.6922], ["B", 0.8929, 0.0458, 0.8669], ["Hf", 0.5047, 0.4251, 0.9283], ["O", 0.2885, 0.1164, 0.9627], ["O", 0.1967, 0.8632, 0.9624], ["O", 0.1346, 0.0165, 0.6844], ["O", 0.8466, 0.1554, 0.9643], ["Hf", 0.5201, 0.0697, 0.9195], ["B", 0.5601, 0.6639, 0.6942], ["B", 0.3887, 0.0875, 0.7598], ["B", 0.5687, 0.7011, 0.8361], ["B", 0.5991, 0.718, 0.8914], ["B", 0.5195, 0.159, 0.8293], ["B", 0.0177, 0.3765, 0.6874], ["O", 0.3157, 0.4068, 0.6464], ["O", 0.5743, 0.4832, 0.9659], ["O", 0.7073, 0.5087, 0.9086], ["B", 0.6754, 0.061, 0.7371], ["O", 0.0885, 0.3172, 0.6324], ["O", 0.8953, 0.0861, 0.8395], ["O", 0.1216, 0.7547, 0.6788], ["O", 0.5072, 0.2537, 0.9172], ["B", 0.4096, 0.3806, 0.6598], ["O", 0.3392, 0.1393, 0.6333], ["O", 0.7871, 0.0473, 0.7289], ["O", 0.4465, 0.8738, 0.9083], ["O", 0.8357, 0.2034, 0.6264], ["O", 0.5913, 0.7439, 0.8636], ["B", 0.761, 0.6312, 0.6935], ["B", 0.9292, 0.4039, 0.7916], ["B", 0.6045, 0.3522, 0.649], ["O", 0.4395, 0.603, 0.827], ["O", 0.9598, 0.0163, 0.9626], ["B", 0.4248, 0.8812, 0.7542], ["O", 0.0366, 0.3631, 0.8623], ["Hf", 0.4565, 0.8422, 0.6887], ["O", 0.8888, 0.6595, 0.9633], ["O", 0.9634, 0.4906, 0.7716], ["O", 0.8096, 0.5421, 0.6978], ["O", 0.5351, 0.7106, 0.6684], ["B", 0.6295, 0.2632, 0.7453], ["O", 0.704, 0.0161, 0.6826], ["O", 0.8, 0.4177, 0.8594], ["O", 0.6838, 0.7682, 0.8193], ["O", 0.4477, 0.4043, 0.8809], ["O", 0.0856, 0.6426, 0.9157], ["O", 0.8553, 0.8888, 0.7859], ["Hf", 0.2347, 0.2677, 0.7564], ["O", 0.5097, 0.7084, 0.7156], ["Hf", 0.3474, 0.1173, 0.6728], ["O", 0.3035, 0.9841, 0.9232], ["B", 0.1846, 0.3755, 0.6539], ["O", 0.8424, 0.7671, 0.6861], ["B", 0.156, 0.7428, 0.7075], ["O", 0.6838, 0.335, 0.6293], ["O", 0.318, 0.7554, 0.6558], ["B", 0.2848, 0.0746, 0.8053], ["Hf", 0.6742, 0.1513, 0.6559], ["O", 0.09, 0.2291, 0.9127], ["O", 0.8555, 0.6752, 0.6303], ["O", 0.6545, 0.1831, 0.886], ["O", 0.8729, 0.1282, 0.8865], ["B", 0.8555, 0.8431, 0.8965], ["B", 0.1712, 0.412, 0.857], ["O", 0.2164, 0.3956, 0.8301], ["Hf", 0.9908, 0.0534, 0.8067], ["O", 0.9118, 0.3086, 0.6681], ["B", 0.9452, 0.3034, 0.9522], ["O", 0.0581, 0.7046, 0.7275], ["O", 0.0971, 0.3267, 0.9587], ["Hf", 0.6156, 0.3434, 0.8782], ["O", 0.3593, 0.954, 0.7621], ["O", 0.5811, 0.2659, 0.6717], ["O", 0.5102, 0.263, 0.8426], ["O", 0.8974, 0.3184, 0.8112], ["O", 0.3922, 0.063, 0.8152], ["O", 0.5357, 0.4271, 0.6448], ["B", 0.9537, 0.33, 0.6378], ["O", 0.2884, 0.7709, 0.7126], ["B", 0.0674, 0.0694, 0.7014], ["Hf", 0.9791, 0.8283, 0.6544], ["Hf", 0.2704, 0.7711, 0.9306], ["O", 0.0031, 0.9805, 0.6309]]}, "definitions": "The barrier for holes is the channel's valence edge less the insulator's, and that for electrons is the insulator's conduction edge less the channel's. By our own rule, the glass's valence edge passes over one filled level for every 20 anions, which in oxides usually puts it 0.2 to 0.7 eV under the highest, and with nitrogen can put it further. Its conduction edge passes over up to as many empty levels that are spread over fewer than ten atoms.", "notes_on_the_results": {"known_limit": "Against 12 measured cases on GaN and SiC, ten of this method's conduction edges were within about 0.8 eV, as often high as low. MgO's was about 3 eV too low, and that of an oxide of Al and Ti 1.5 eV too high. So a change in the barrier for electrons between insulators was no better than predicting none. "}, "run_times": ["r²SCAN and HSE06 on the channel's crystal (4 atoms): 11 s on 16 vCPUs (Intel Xeon).", "melt, quench and vibrations of the glass with PET-MAD, 6 runs (114 atoms): 2,106 to 2,471 s each on 4 vCPUs (AMD EPYC).", "r²SCAN relaxation of the glass in the DFT code, 6 runs (114 atoms): 298 to 547 s each on 16 vCPUs (AMD EPYC).", "levels of the glass in the DFT code, once with HSE06 and twice with dielectric-dependent PBE0, 6 runs (114 atoms): 301 to 802 s each on 16 vCPUs (AMD EPYC, Intel Xeon).", "melt and quench of the insulator on the channel with PET-MAD, 10 runs (299 atoms): 786 to 2,031 s each on 16 vCPUs (AMD EPYC, Intel Xeon).", "r²SCAN relaxation of the stack in the DFT code, 10 runs (389 atoms): 421 to 1,405 s each on 16 vCPUs (AMD EPYC, Intel Xeon)."]}